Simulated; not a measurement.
{"formula": "KCuCrSe3", "space_group": "P2_1/m", "property": "magnetic ground state among collinear orders", "method": {"name": "r²SCAN", "program": "dft", "known_error": "On metals of V to Ni other than oxides and halides in our tests, it told rightly whether a magnet has a net moment or is an antiferromagnet in 82 of 96, made strong magnets' net moments 14% too large on average, and gave moments to 13 of 22 that have no magnetic order. Its competing phases and elements may have used any of our builds. Put on one zero, their energies agreed within 0.13 meV per atom in nine of ten, but about one magnetic run in fifty ended in another state."}, "notes": ["The moments are spins alone, and a site's is that within a sphere whose radius is about 0.4 of its atom's shortest bond.", "A label such as Se1 counts that element's sites, in the structure's order.", "The polarisation is averaged over about 0.1 eV.", "Moments that are too large can reverse the polarisation's sign, as they do in iron.", "In our tests r²SCAN made most magnetic metals' net moments too large, a few by over half. A weak moment can be several times too large, and even a large one may not be real.", "Without a U, r²SCAN can turn an insulating sulfide or selenide with moments into a metal, as r²SCAN did GaV₄S₈ in our tests, though most such metals had no gap in HSE06 either."], "caution": "Some of these results are doubtful; see the notes after them.", "values": {"magnetic_order": "ferromagnetic", "kind_of_order_is_decided_in_this_method": false, "net_moment_μB_per_formula_unit": 2.53, "magnetisation_T": 0.21, "site_moments_μB": {"Cu": -0.09, "Cr": 2.85, "Se1": -0.1, "Se2": -0.15, "Se3": -0.09}, "spin_polarisation_at_fermi_level_percent": 23, "list_of_orders": [{"order": "parallel spins", "energy_meV_per_magnetic_atom": 0}, {"order": "spins opposed in none of the Cr–Cr pairs at 3.74 Å, none at 6.99 Å and all at 7.40 Å", "energy_meV_per_magnetic_atom": 0.8}, {"order": "spins opposed in none of the Cr–Cr pairs at 3.74 Å, all at 6.99 Å and none at 7.40 Å", "energy_meV_per_magnetic_atom": 28}, {"order": "spins opposed in none of the Cr–Cr pairs at 3.74 Å, all at 6.99 Å and all at 7.40 Å", "energy_meV_per_magnetic_atom": 29}]}, "structure": {"cell": {"a": 8.576, "b": 3.744, "c": 9.451, "beta": 113.37}, "sites": [["K", "2e", 0.222, 0.25, 0.25], ["Cu", "2e", 0.0786, 0.25, 0.5992], ["Cr", "2e", 0.6767, 0.25, 0.15], ["Se", "2e", 0.1271, 0.25, 0.864], ["Se", "2e", 0.5294, 0.25, 0.8593], ["Se", "2e", 0.7709, 0.25, 0.4476]], "relaxed_in": "r²SCAN", "starting_structure": "a calculated one from the Alexandria database"}, "ground_state": {"method": "r²SCAN", "program": "dft", "energy_above_hull_meV_per_atom": 3}, "notes_on_the_results": {"notes": ["By their coarse meshes of k-points, the list's energies can be several meV off.", "The magnetic order is undecided, since the lowest states are too close to rank with confidence. One of them has opposed spins and no net moment, and the values are for another.", "This is the lowest state found from 11 collinear starts. The list's distances and energies, per Cr, are from rougher runs with fewer k-points, on the structure relaxed from parallel spins. With the full k-points, and relaxed only where that promised a gain, the best other state lies 1.0 meV per Cr higher. The list leaves out further states, from +41 up."]}}